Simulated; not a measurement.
{"formula": "Y2Rh4GaSi3", "space_group": "P-4m2", "property": "optical response and colour of a metal", "method": {"name": "r²SCAN", "program": "dft", "known_error": "In our tests on 21 metals, its reflectance near 633 nm missed the measured one by 4 percentage points in the median, but by 19 to 28 in copper, TiN and AuAl₂, and in an earlier test by 38 in VN."}, "notes": ["The spectrum is that of independent particles, without local fields or spin–orbit coupling. The free electrons' damping isn't calculated, but taken as 0.1 eV. The transitions between bands are smeared by 0.1 eV, and their lifetimes, which would smooth peaks and dips, are left out.", "A reflectance is a flat surface's at normal incidence, and the colour is that of its mirror reflection in daylight. They and ε are means over polarisations. The film is free-standing and has that mean ε, and the sunlight is AM1.5G. The sphere is far smaller than the wavelength, and a value for a range is a mean over photon energy. The dip is the lowest clear local minimum from 390 to 750 nm, and its place is only rough.", "The lowest plasmon is taken as the first energy at which ε₁ rises through zero with an ε₂ under 2, or under 5 if that zero is sharp. The strongest peak of energy loss can lie far higher. Over 8 eV ε₁ often grazes zero, so the plasmon can be many eV wide, and another zero could have counted. Its energy hasn't been tested against measurement."], "values": {"unscreened_plasma_energy_of_free_electrons_eV": 4.1, "least_unscreened_plasma_energy_over_polarisations_eV": 2.67, "polarisation_of_plasmon_and_onset": "across c", "lowest_plasmon_eV": 18.01, "interband_onset_eV": null, "reflectance_percent": {"450 nm": 48, "550 nm": 47, "633 nm": 53, "650 nm": 54}, "permittivity_at_633_nm": {"ε1": -2.3, "ε2": 12}, "dip_in_reflectance": {"wavelength_nm": 520, "reflectance_percent": 44}, "interband_ε2": {"0.5 eV": 67, "0.75 eV": 55, "1 eV": 38, "1.25 eV": 27, "1.5 eV": 20, "2 eV": 12, "3 eV": 9.7, "5 eV": 7.2}, "plasmonic_quality_−ε1/ε2_at_633_nm": 0.19, "colour_CIELAB": {"L*": 75, "a*": 5, "b*": 1, "C*": 5}, "sunlight_absorbed_by_an_opaque_piece_percent": 40, "daylight_through_a_10_nm_film_percent": 34, "width_of_hyperbolic_range_eV": 0.0, "absorption_of_a_small_sphere_in_water_um2_per_um3": {"400 to 700 nm": 21, "700 to 1350 nm": 5.8}, "mean_interband_ε2_from_800_to_2500_nm": 40}, "structure": {"cell": {"a": 4.116, "c": 9.829}, "sites": [["Y", "2g", 0, 0.5, 0.2527], ["Rh", "1a", 0, 0, 0], ["Rh", "1b", 0.5, 0.5, 0], ["Rh", "2g", 0, 0.5, 0.6357], ["Ga", "1c", 0.5, 0.5, 0.5], ["Si", "1d", 0, 0, 0.5], ["Si", "2g", 0, 0.5, 0.8728]], "relaxed_in": "r²SCAN", "starting_structure": "a calculated one from the Alexandria database"}, "ground_state": {"method": "r²SCAN", "program": "dft", "energy_above_hull_meV_per_atom": 42, "magnetic_order": "none"}, "notes_on_the_results": {"notes": ["The free electrons' plasma energy is 4.10 eV (4.7 across c and 2.7 along c). The plasmon is given for light polarised across c, where the crystal conducts best. That polarisation's ε₁ first rises through zero at 1.90 eV, but with an ε₂ of 14 that is too damped to count as a plasmon. The lowest zero that is sharp, or has little loss, is the plasmon at 18.01 eV.", "For light polarised across c, the ε₂ of the transitions between bands is already over 1 at 0.3 eV, the lowest energy that is looked at, so no onset is given. A clear window, in which it stays under 1 just above the plasmon, is looked for only where the plasmon lies under 5 eV.", "At 633 nm, by axis, ε is 0.50 + 14i across c and −8.0 + 8.4i along c. Depending on the polarisation, it reflects 47% across c and 65% along c, a contrast of 18 points.", "The absorption of a small sphere of it in water has no strong, clear peak between 0.5 and 5 eV, but rises to 53 μm² per μm³ by 5 eV. The sphere's plasmon needs ε₁ near −3.5 and a small ε₂.", "From 5.19 eV to 6.34 eV, ε₁ is negative for one polarisation and positive for another, and that is the widest of several such stretches. But to count as hyperbolic it has to be larger in size than ε₂ in both, and no such range is 0.05 eV wide. Within that stretch it comes nearest at 6.12 eV, where ε is 1.9 + 6.8i across c and −0.71 + 6.1i along c."]}, "run_times": {"this_property": ["r²SCAN single point with independent-particle optics (10 atoms, 384 k-points, 192-point k-mesh for the optics, 141 bands, k·p interpolation between the k-points): 77 s on 4 vCPUs (AMD EPYC)."]}}